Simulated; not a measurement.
{"formula": "RbNa2LiCl4", "space_group": "Cmcm", "property": "relaxed structure and formation energy", "method": {"name": "r²SCAN+rVV10", "program": "dft"}, "notes": ["A learned potential took the relaxation's first steps, and DFT finished it. No distortion of lower symmetry was looked for, except any that an order of spins or orbitals brings, so the crystal may be unstable against one.", "The hull is built from a list of measured and predicted phases of these elements, in the same method. Most of those were relaxed by a learned potential and then loosely by DFT, which in a few left the potential's cell as it was.", "A label such as Cl1 counts that element's sites, in the structure's order.", "The formation energy is relative to bcc Rb, bcc Na, bcc Li and Cl₂ molecules.", "Our list of phases has no other structure of this formula, so none was compared.", "The gap of a halide in r²SCAN+rVV10 is typically 25 to 35% too narrow, by our tests."], "structure": {"cell": {"a": 4.046, "b": 13.844, "c": 13.709}, "sites": [["Rb", "4c", 0, 0.1109, 0.25], ["Na", "8f", 0, 0.3704, 0.0477], ["Li", "4c", 0, 0.84, 0.25], ["Cl", "4a", 0, 0, 0], ["Cl", "4c", 0, 0.4273, 0.25], ["Cl", "8f", 0, 0.2578, 0.6153]], "relaxed_in": "r²SCAN+rVV10", "before_relaxation": {"source": "a calculated one from the Alexandria database", "space_group": "Cmcm", "cell": {"a": 4.129, "b": 14.124, "c": 14.126}, "sites": [["Rb", "4c", 0, 0.112, 0.25], ["Na", "8f", 0, 0.3694, 0.0468], ["Li", "4c", 0, 0.8402, 0.25], ["Cl", "4a", 0, 0, 0], ["Cl", "4c", 0, 0.4273, 0.25], ["Cl", "8f", 0, 0.2569, 0.6166]]}}, "values": {"formation_energy_eV_per_atom": -2.164, "energy_above_hull_meV_per_atom": 13, "cohesive_energy_eV_per_atom": 3.41, "band_gap_eV": 5.86, "gap_is_direct": true, "least_direct_gap_eV": 5.86, "density_g_per_cm3": 2.42, "volume_Å3_per_atom": 24.0, "magnetic_order": "none", "dimensions_of_bonding": 3, "is_polar": false, "nearest_neighbours_Å": {"Li–Cl": 2.29, "Na–Cl": 2.72, "Rb–Cl": 3.25}, "neighbours": {"Rb": "8 Cl (2 at 3.25, 4 at 3.29 and 2 at 3.76 Å) and 3 Li (1 at 3.75 and 2 at 3.76 Å) [1 more Cl at 4.38 Å]", "Na": "6 Cl at 2.72 to 2.88 Å [NaCl₆ octahedron, angles 82 to 100°]", "Li": "4 Cl (2 at 2.29 and 2 at 2.36 Å) [LiCl₄ tetrahedron, angles 107 to 118°]", "Cl1": "4 Na at 2.78 Å and 2 Rb at 3.76 Å", "Cl2": "2 Li at 2.36 Å (118° apart), 2 Na at 2.88 Å and 2 Rb at 3.25 Å", "Cl3": "1 Li at 2.29 Å, 3 Na (1 at 2.72 and 2 at 2.85 Å) and 2 Rb at 3.29 Å"}, "shortest_distances_of_other_pairs_Å": {"Na–Li": 3.46, "Na–Na": 3.82}, "lowest_mixture_of_other_formulas": [{"formula": "NaCl", "space_group": "Fm-3m", "share_of_atoms": 0.5, "formation_energy_eV_per_atom": -2.147, "structure_is_from": "the Materials Project"}, {"formula": "RbLiCl2", "space_group": "Cmcm", "share_of_atoms": 0.5, "formation_energy_eV_per_atom": -2.208, "structure_is_from": "the Materials Project"}], "energy_above_that_mixture_meV_per_atom": 13}, "notes_on_the_results": {"notes": ["Through its 6 Cl, Na shares edges with 5 Na and 2 Li, and corners with 3 Na (Na–Cl–Na 148 to 180°) and 1 Li. Through its 4 Cl, Li shares edges with 4 Na, and corners with 2 Na and 2 Li (Li–Cl–Li 118°). That count leaves out Rb.", "No moments survive from a start with parallel spins.", "The band gap is direct, at Γ."], "on_the_method": {"known_error": "On compounds with a large volume per atom in our tests, it missed measured formation enthalpies by 0.06 eV per atom and volumes by 1.7% on average. Its competing phases and elements may have used any of our builds. Put on one zero, their energies agreed within 0.13 meV per atom in nine of ten, but about one magnetic run in fifty ended in another state."}}, "run_times": {"relaxation_and_ground_state": ["The learned potential PET-MAD, first guess at the structure, which DFT may not use (16 atoms): 9 s on 4 vCPUs (AMD EPYC).", "r²SCAN+rVV10 single point, 2 runs (16 atoms): 14 s (24 k-points, spin-polarised) and 23 s (96 k-points) on 4 vCPUs (Intel Xeon).", "r²SCAN+rVV10 relaxation (16 atoms, 24 k-points, 5 steps): 14 s on 16 vCPUs (Intel Xeon).", "r²SCAN+rVV10 single point with band energies (16 atoms, 24 k-points, bands at 60 k-points): 6 s on 16 vCPUs (AMD EPYC).", "r²SCAN+rVV10 single point with band energies (16 atoms, 24 k-points, bands at 5 k-points): 18 s on 4 vCPUs (Intel Xeon).", "Together these used 9.6 vCPU-minutes."]}}